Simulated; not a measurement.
{"formula": "ScIrAl", "space_group": "P-62m", "property": "relaxed structure and formation energy", "method": {"name": "r²SCAN", "program": "our DFT code", "known_error": "On alloys and other crystals with few anions or none in our tests, it missed measured formation enthalpies by 0.05 eV per atom and volumes by 1.5% on average. Its competing phases and elements may have used any of our builds. Put on one zero, their energies agreed within 0.13 meV per atom in nine of ten, but about one magnetic run in fifty ended in another state."}, "notes": ["The values with spin–orbit coupling rest on a further run, with no atom moved. All the others leave it out. In our tests on six compounds, our DFT code and VASP differed by 0.01 eV per atom on average in the coupling's effect on the formation energy.", "The hull is built from a list of measured and predicted phases of these elements, in the same method. Most of those were relaxed by a learned potential and then loosely by DFT, which in a few left the potential's cell as it was.", "In our tests the cohesive energies of 22 transition metals missed by 0.4 eV per atom on average, and a compound carries its elements' errors in proportion.", "The states at the Fermi level are averaged over about 0.1 eV.", "A label such as Ir1 counts that element's sites, in the structure's order.", "The formation energy is relative to hcp Sc (ferromagnetic in r²SCAN, unlike the real metal; the moments lower that metal by about 40 meV per Sc atom), fcc Ir and fcc Al."], "caution": "Some of these results are doubtful; see the notes after them.", "values": {"formation_energy_eV_per_atom": -1.002, "energy_above_hull_meV_per_atom": 58, "cohesive_energy_eV_per_atom": 5.92, "band_gap_eV": 0.0, "states_at_fermi_level_per_eV_per_atom": 0.63, "unenhanced_sommerfeld_coefficient_mJ_per_K2_per_mol_of_atoms": 1.49, "density_g_per_cm3": 8.57, "volume_Å3_per_atom": 17.07, "magnetic_order": "none", "formation_energy_with_spin_orbit_eV_per_atom": -0.991, "band_gap_with_spin_orbit_eV": 0.0, "states_at_fermi_level_with_spin_orbit_per_eV_per_atom": 0.61, "dimensions_of_bonding": 3, "is_polar": false, "nearest_neighbours_Å": {"Ir–Al": 2.56, "Sc–Ir": 2.79}, "neighbours": {"Sc": "5 Ir (1 at 2.79 and 4 at 2.81 Å), 6 Al (2 at 3.01 and 4 at 3.10 Å) and 4 Sc at 3.57 Å", "Ir1": "6 Al at 2.56 Å and 3 Sc at 2.79 Å", "Ir2": "3 Al at 2.61 Å and 6 Sc at 2.81 Å", "Al": "4 Ir (2 at 2.56 and 2 at 2.61 Å), 2 Al at 2.94 Å and 6 Sc (2 at 3.01 and 4 at 3.10 Å)"}, "shortest_distances_of_other_pairs_Å": {"Ir–Ir": 3.83}, "lowest_mixture_of_other_formulas": [{"formula": "Sc6Ir5Al7", "space_group": "P6_3/mcm", "share_of_atoms": 0.75, "formation_energy_eV_per_atom": -1.045, "structure_is_from": "OQMD"}, {"formula": "ScIr2Al", "space_group": "Fm-3m", "share_of_atoms": 0.167, "formation_energy_eV_per_atom": -1.095, "structure_is_from": "the Materials Project"}, {"formula": "ScIr", "space_group": "Pm-3m", "share_of_atoms": 0.083, "formation_energy_eV_per_atom": -1.122, "structure_is_from": "the Materials Project"}], "energy_above_that_mixture_meV_per_atom": 58}, "structure": {"cell": {"a": 6.81, "c": 3.825}, "sites": [["Sc", "3f", 0.4098, 0, 0], ["Ir", "1a", 0, 0, 0], ["Ir", "2d", "1/3", "2/3", 0.5], ["Al", "3g", 0.7511, 0, 0.5]], "relaxed_in": "r²SCAN", "before_relaxation": {"source": "a calculated one from the Open Quantum Materials Database", "space_group": "P-62m", "cell": {"a": 6.903, "c": 3.788}, "sites": [["Sc", "3f", 0.4079, 0, 0], ["Ir", "1a", 0, 0, 0], ["Ir", "2d", "1/3", "2/3", 0.5], ["Al", "3g", 0.7479, 0, 0.5]]}}, "notes_on_the_results": {"notes": ["DFT reaches this structure both by itself and after a learned potential has taken the relaxation's first steps. No distortion of lower symmetry was looked for, except any that an order of spins or orbitals brings, so the crystal may be unstable against one.", "Another structure of this formula, one from OQMD in space group Pnma, lies 37 meV per atom below the crystal. That structure has a formation energy of −1.038 eV per atom and 17.0 Å³ per atom, and is listed with 12 atoms in its primitive cell. On its own mesh of k-points, that structure's gap is zero in r²SCAN.", "No lower state came from starting with parallel or opposed spins."]}, "run_times": {"relaxation_and_ground_state": ["The learned potential PET-MAD, first guess at the structure, which DFT may not use (9 atoms): 15 s on 4 vCPUs (AMD EPYC).", "Our DFT code, r²SCAN single point, 12 runs: from 8 s (9 atoms, 324 k-points, light settings) to 39 s (9 atoms, 243 k-points, spin-polarised, light settings) on 4 vCPUs, summing to 4.5 min.", "Our DFT code, r²SCAN single point, 3 runs (18 atoms, spin-polarised, light settings): from 34 s (162 k-points) to 51 s (180 k-points) on 16 vCPUs (Intel Xeon), summing to 2.0 min.", "Our DFT code, r²SCAN relaxation, 2 runs (9 atoms): 10 s (112 k-points, 4 steps) and 24 s (324 k-points, 7 steps) on 4 vCPUs.", "Our DFT code, r²SCAN relaxation (9 atoms, 832 k-points, 5 steps): 22 s on 16 vCPUs (Intel Xeon).", "Our DFT code, r²SCAN single point with band energies (9 atoms, 360 k-points, bands at 144 k-points): 21 s on 16 vCPUs (Intel Xeon).", "Our DFT code, r²SCAN single point with density of states (9 atoms, 200 k-points, 1,600-point k-mesh for the density of states): 15 s on 4 vCPUs (Intel Xeon).", "Our DFT code, r²SCAN+SOC single point with density of states (9 atoms, 200 k-points, 1,600-point k-mesh for the density of states): 20 s on 16 vCPUs (Intel Xeon).", "Together these used 71 vCPU-minutes."]}}